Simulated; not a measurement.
{"formula": "La3MnO6", "space_group": "Cmc2_1", "property": "infrared spectrum", "method": {"name": "r²SCAN+U (U = 1.7 eV on Mn), from the harmonic vibrations at Γ and the Born charges, with those charges from Berry phases, and with the electronic permittivity in HSE06", "program": "dft", "known_error": "In our tests of r²SCAN on 200 measured infrared and Raman lines of 41 crystals, half of the frequencies were within 1.6% and nine in ten within 7%, soft ones worst, but no intensity was compared with a measurement; none of those tests was on a magnet."}, "notes": ["In our tests HSE06's electronic permittivity was 5% below the measured one in MnO, and 7 to 25% below PBEsol+U's in four oxides.", "By symmetry, the optical modes are 13A2, seen in Raman spectra alone; and 16A1 + 12B1 + 16B2, seen in both Raman and infrared spectra.", "Only a few kinds of bond are examined in naming a mode's motion, so it may also stretch others.", "The lines are at their harmonic, transverse frequencies. Stability away from Γ wasn't calculated. Intensities are areas, averaged over directions and for a mole of the formula as it's written. A relative one has the largest as 100, and is null where symmetry forbids the line. Brackets give the direction of the field that is absorbed. Only the main shares of the kinetic energy are given.", "The remaining notes are on the crystal's structure and ground state.", "In our tests on oxides, the gap in r²SCAN with a U missed measured ones by 0.5 eV on average, and was about as often too wide as too narrow.", "r²SCAN+U can choose the wrong magnetic order, or give one to a crystal that really has none."], "caution": "Some of these results are doubtful; see the notes after them.", "structure": {"cell": {"a": 9.507, "b": 11.722, "c": 5.722}, "sites": [["La", "4a", 0, 0.1054, 0], ["La", "8b", 0.199, 0.3882, 0.0379], ["Mn", "4a", 0, 0.3223, 0.5704], ["O", "4a", 0, 0.2832, 0.2483], ["O", "4a", 0, 0.4515, 0.7546], ["O", "8b", 0.1543, 0.2472, 0.7309], ["O", "8b", 0.1572, 0.0102, 0.2717]], "relaxed_in": "r²SCAN+U (U = 1.7 eV on Mn)", "starting_structure": "a calculated one from the Open Quantum Materials Database"}, "values": {"infrared_active_lines": 44, "strongest_line_cm-1": 274, "its_intensity_km_per_mol": 1014, "total_intensity_km_per_mol": 9154, "highest_polar_longitudinal_frequency_cm-1": 656, "lines": [{"frequency_cm-1": 56, "symmetry": "B1 (∥ a)", "relative_intensity": 8, "raman_active": true, "kinetic_energy": "La 78%"}, {"frequency_cm-1": 61, "symmetry": "A2", "relative_intensity": null, "raman_active": true, "kinetic_energy": "La 69%, Mn 21%"}, {"frequency_cm-1": 95, "symmetry": "A1 (∥ c)", "relative_intensity": 0, "raman_active": true, "kinetic_energy": "La 47%, Mn 27%, O 26%"}, {"frequency_cm-1": 96, "symmetry": "A2", "relative_intensity": null, "raman_active": true, "kinetic_energy": "La 86%"}, {"frequency_cm-1": 96, "symmetry": "B1 (∥ a)", "relative_intensity": 0, "raman_active": true, "kinetic_energy": "La 87%"}, {"frequency_cm-1": 100, "symmetry": "B2 (∥ b)", "relative_intensity": 2, "raman_active": true, "kinetic_energy": "La 91%"}, {"frequency_cm-1": 106, "symmetry": "A1 (∥ c)", "relative_intensity": 4, "raman_active": true, "kinetic_energy": "La 66%, Mn 22%"}, {"frequency_cm-1": 114, "symmetry": "A2", "relative_intensity": null, "raman_active": true, "kinetic_energy": "La 81%"}, {"frequency_cm-1": 121, "symmetry": "A1 (∥ c)", "relative_intensity": 0, "raman_active": true, "kinetic_energy": "La 97%"}, {"frequency_cm-1": 123, "symmetry": "B2 (∥ b)", "relative_intensity": 1, "raman_active": true, "kinetic_energy": "La 86%"}, {"frequency_cm-1": 131, "symmetry": "A2", "relative_intensity": null, "raman_active": true, "kinetic_energy": "La 76%, O 20%"}, {"frequency_cm-1": 138, "symmetry": "A1 (∥ c)", "relative_intensity": 11, "raman_active": true, "kinetic_energy": "La 60%, O 29%"}, {"frequency_cm-1": 149, "symmetry": "B1 (∥ a)", "relative_intensity": 38, "raman_active": true, "kinetic_energy": "La 46%, O 43%"}, {"frequency_cm-1": 150, "symmetry": "B2 (∥ b)", "relative_intensity": 9, "raman_active": true, "kinetic_energy": "La 47%, Mn 35%, O 18%"}, {"frequency_cm-1": 167, "symmetry": "A2", "relative_intensity": null, "raman_active": true, "kinetic_energy": "O 62%, La 23%, Mn 15%", "motion": "turns MnO₄ groups"}, {"frequency_cm-1": 169, "symmetry": "B2 (∥ b)", "relative_intensity": 40, "raman_active": true, "kinetic_energy": "La 51%, O 29%, Mn 20%"}, {"frequency_cm-1": 174, "symmetry": "A2", "relative_intensity": null, "raman_active": true, "kinetic_energy": "La 46%, O 30%, Mn 24%"}, {"frequency_cm-1": 177, "symmetry": "B2 (∥ b)", "relative_intensity": 5, "raman_active": true, "kinetic_energy": "La 85%"}, {"frequency_cm-1": 180, "symmetry": "B1 (∥ a)", "relative_intensity": 84, "raman_active": true, "kinetic_energy": "O 56%, La 43%"}, {"frequency_cm-1": 183, "symmetry": "A1 (∥ c)", "relative_intensity": 30, "raman_active": true, "kinetic_energy": "O 47%, La 30%, Mn 23%"}, {"frequency_cm-1": 191, "symmetry": "B1 (∥ a)", "relative_intensity": 1, "raman_active": true, "kinetic_energy": "O 60%, Mn 27%", "motion": "turns MnO₄ groups"}, {"frequency_cm-1": 206, "symmetry": "B2 (∥ b)", "relative_intensity": 2, "raman_active": true, "kinetic_energy": "O 68%, Mn 18%"}, {"frequency_cm-1": 207, "symmetry": "A1 (∥ c)", "relative_intensity": 23, "raman_active": true, "kinetic_energy": "O 72%"}, {"frequency_cm-1": 224, "symmetry": "A1 (∥ c)", "relative_intensity": 0, "raman_active": true, "kinetic_energy": "La 88%"}, {"frequency_cm-1": 236, "symmetry": "A2", "relative_intensity": null, "raman_active": true, "kinetic_energy": "O 90%"}, {"frequency_cm-1": 245, "symmetry": "A1 (∥ c)", "relative_intensity": 8, "raman_active": true, "kinetic_energy": "O 89%", "motion": "stretches La–O"}, {"frequency_cm-1": 250, "symmetry": "B1 (∥ a)", "relative_intensity": 4, "raman_active": true, "kinetic_energy": "O 52%, La 39%"}, {"frequency_cm-1": 252, "symmetry": "B2 (∥ b)", "relative_intensity": 12, "raman_active": true, "kinetic_energy": "O 49%, La 37%"}, {"frequency_cm-1": 255, "symmetry": "A2", "relative_intensity": null, "raman_active": true, "kinetic_energy": "O 97%", "motion": "stretches La–O"}, {"frequency_cm-1": 257, "symmetry": "B1 (∥ a)", "relative_intensity": 7, "raman_active": true, "kinetic_energy": "O 95%", "motion": "stretches La–O"}, {"frequency_cm-1": 266, "symmetry": "A1 (∥ c)", "relative_intensity": 5, "raman_active": true, "kinetic_energy": "O 83%", "motion": "stretches La–O"}, {"frequency_cm-1": 272, "symmetry": "B2 (∥ b)", "relative_intensity": 56, "raman_active": true, "kinetic_energy": "O 80%", "motion": "stretches La–O"}, {"frequency_cm-1": 274, "symmetry": "A1 (∥ c)", "relative_intensity": 100, "raman_active": true, "kinetic_energy": "O 87%", "motion": "stretches La–O"}, {"frequency_cm-1": 279, "symmetry": "B1 (∥ a)", "relative_intensity": 76, "raman_active": true, "kinetic_energy": "O 76%, Mn 20%", "motion": "stretches La–O"}, {"frequency_cm-1": 285, "symmetry": "B2 (∥ b)", "relative_intensity": 34, "raman_active": true, "kinetic_energy": "O 90%", "motion": "turns MnO₄ groups"}, {"frequency_cm-1": 291, "symmetry": "A2", "relative_intensity": null, "raman_active": true, "kinetic_energy": "O 90%", "motion": "stretches La–O"}, {"frequency_cm-1": 294, "symmetry": "B1 (∥ a)", "relative_intensity": 32, "raman_active": true, "kinetic_energy": "O 94%", "motion": "stretches La–O"}, {"frequency_cm-1": 301, "symmetry": "A2", "relative_intensity": null, "raman_active": true, "kinetic_energy": "O 97%", "motion": "stretches La–O"}, {"frequency_cm-1": 328, "symmetry": "A1 (∥ c)", "relative_intensity": 29, "raman_active": true, "kinetic_energy": "O 95%", "motion": "stretches La–O"}, {"frequency_cm-1": 331, "symmetry": "B1 (∥ a)", "relative_intensity": 0, "raman_active": true, "kinetic_energy": "O 97%", "motion": "stretches La–O"}, {"frequency_cm-1": 339, "symmetry": "B1 (∥ a)", "relative_intensity": 25, "raman_active": true, "kinetic_energy": "O 97%", "motion": "stretches La–O"}, {"frequency_cm-1": 350, "symmetry": "B2 (∥ b)", "relative_intensity": 3, "raman_active": true, "kinetic_energy": "O 98%", "motion": "stretches La–O"}, {"frequency_cm-1": 363, "symmetry": "A2", "relative_intensity": null, "raman_active": true, "kinetic_energy": "O 94%", "motion": "bends MnO₄ groups"}, {"frequency_cm-1": 373, "symmetry": "A1 (∥ c)", "relative_intensity": 48, "raman_active": true, "kinetic_energy": "O 83%, Mn 17%", "motion": "bends MnO₄ groups"}, {"frequency_cm-1": 375, "symmetry": "B2 (∥ b)", "relative_intensity": 25, "raman_active": true, "kinetic_energy": "O 88%", "motion": "stretches La–O"}, {"frequency_cm-1": 408, "symmetry": "A2", "relative_intensity": null, "raman_active": true, "kinetic_energy": "O 92%", "motion": "stretches La–O"}, {"frequency_cm-1": 465, "symmetry": "B2 (∥ b)", "relative_intensity": 25, "raman_active": true, "kinetic_energy": "O 94%", "motion": "stretches La–O"}, {"frequency_cm-1": 465, "symmetry": "A1 (∥ c)", "relative_intensity": 23, "raman_active": true, "kinetic_energy": "O 88%", "motion": "stretches La–O"}, {"frequency_cm-1": 480, "symmetry": "B2 (∥ b)", "relative_intensity": 4, "raman_active": true, "kinetic_energy": "O 86%", "motion": "stretches Mn–O antisymmetrically"}, {"frequency_cm-1": 506, "symmetry": "A1 (∥ c)", "relative_intensity": 15, "raman_active": true, "kinetic_energy": "O 91%", "motion": "stretches Mn–O antisymmetrically"}, {"frequency_cm-1": 511, "symmetry": "B1 (∥ a)", "relative_intensity": 24, "raman_active": true, "kinetic_energy": "O 97%", "motion": "bends MnO₄ groups"}, {"frequency_cm-1": 512, "symmetry": "A2", "relative_intensity": null, "raman_active": true, "kinetic_energy": "O 96%", "motion": "stretches La–O"}, {"frequency_cm-1": 542, "symmetry": "B2 (∥ b)", "relative_intensity": 44, "raman_active": true, "kinetic_energy": "O 78%, Mn 22%", "motion": "stretches Mn–O antisymmetrically"}, {"frequency_cm-1": 565, "symmetry": "B2 (∥ b)", "relative_intensity": 5, "raman_active": true, "kinetic_energy": "O 97%", "motion": "stretches La–O"}, {"frequency_cm-1": 570, "symmetry": "A1 (∥ c)", "relative_intensity": 29, "raman_active": true, "kinetic_energy": "O 82%, Mn 17%", "motion": "stretches Mn–O"}, {"frequency_cm-1": 590, "symmetry": "A1 (∥ c)", "relative_intensity": 11, "raman_active": true, "kinetic_energy": "O 87%", "motion": "stretches Mn–O"}, {"frequency_cm-1": 607, "symmetry": "B2 (∥ b)", "relative_intensity": 1, "raman_active": true, "kinetic_energy": "O 92%", "motion": "stretches Mn–O"}]}, "ground_state": {"method": "r²SCAN+U", "program": "dft", "energy_above_hull_meV_per_atom": 84, "magnetic_order": "ferromagnetic", "kind_of_order_is_decided_in_this_method": false}, "notes_on_the_results": {"notes": ["The second strongest line, at 180 cm⁻¹, is 84% as strong as the strongest, so a small error could make them change places.", "The Born charges, as means over directions and each element's atoms, are 4.13 for La, 3.01 for Mn and −2.57 for O. A line's dipole needn't follow from the mean Born charges, since their principal values run from 2.40 to 3.57 for Mn and from −3.75 to −1.87 for O.", "The remaining notes are on the crystal's structure and ground state.", "The magnetic order is undecided, since the lowest states are too close to rank with confidence.", "The gap depends on the order: in r²SCAN+U and on the same k-points, another state, with opposed spins and no net moment, has a gap that is 0.15 eV wider."]}, "run_times": {"this_property": ["r²SCAN+U finite-difference Γ-point phonons with their ground state (20 atoms, 80 k-points, spin-polarised): 6.0 min on 16 vCPUs (AMD EPYC).", "r²SCAN+U single point with Berry-phase polarisation, 35 runs (20 atoms, 175 k-points, spin-polarised): 24 s to 3.6 min each on 16 vCPUs, summing to 52 min.", "HSE06 single point (20 atoms, 32 k-points, spin-polarised): 6.2 min on 16 vCPUs (Intel Xeon).", "HSE06 DFPT permittivity and Born charges with their ground state (20 atoms, 32 k-points, further k-points of its own for the field's response, spin-polarised): 5.1 min on 32 vCPUs (AMD EPYC).", "Together these used 20 vCPU-hours."]}}